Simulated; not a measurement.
{"material": "amorphous Sn₅₂In₂₀W₁₈Zn₁₀ oxide", "nominal_atomic_percent": {"In": 6.71, "O": 66.44, "Sn": 17.45, "W": 6.04, "Zn": 3.36}, "how_its_cells_were_made": "The learned potential PET-MAD-S 1.6 cooled 6 melts of about 99 atoms (starting temperature 3200 to 3800 K) at 69 to 84 K/ps, with its pressure corrected to DFT's, to 45% of their starting temperature, and then to 300 K in a few ps. VASP, in r²SCAN+rVV10 without spin, then relaxed each glass's atoms and volume at 0 K. Springs kept the hot anions from pairing. So fast a quench leaves more disorder than a real glass has, and the composition may really crystallise or unmix.", "cells": 6, "density": {"method": "The volume that VASP's r²SCAN+rVV10 gave after the learned potential's quench.", "known_error": "It was 4% from the measured density (root mean square) in 45 oxide glasses and dense films.", "g_per_cm3": 6.55}, "thermal_conductivity": {"method": "Calculated by the harmonic theory of Allen and Feldman, in r²SCAN+rVV10 without spin, by our plane-wave PAW DFT code. That relaxed each cell's atoms again at its volume, to 0.003 eV/Å, and found its force constants by perturbation theory, at 500 eV and Γ. They were interpolated to 4×4×4 wavevectors, with the long-ranged forces of the Born charges. A mode's diffusivity sums its couplings to the others by the heat flux, and we gave that sum's delta function a Gaussian's standard deviation of 0.99 to 1.1 meV, which is four spacings of the lower half of the modes. The modes have Bose–Einstein statistics, and the structure is frozen at every temperature. Anharmonicity, the long free paths of sound waves, any electrons' heat and a film's interfaces are left out.", "known_error": "It usually reads low, and it failed its check on films. For about 55 bulk oxide glasses at room temperature, it gave a median 0.8 of the measured value, and 0.65 to 1.1 for eight in ten. About a quarter of those were measured as diffusivities, which we multiplied by our own heat capacities. For 19 oxide and nitride films the median was 0.8 too, but that range was 0.5 to 1.6, and it predicted the changes between one laboratory's films no better than assuming none. In–Zn and In–Ga–Zn oxides read 0.45 to 0.75, and no oxide of Hf or Zr could be checked. Other temperatures are nearly unchecked, and the cold values can be much lower still, as Si₃N₄'s was at 100 K.", "numerical_tests": "In tests on three to fourteen oxide cells each, other k-points, a higher cutoff or HSE06 moved the value at 300 K by under 2%. Twice the atoms moved Al₂O₃'s by 2%, and SiO₂'s by −1 ± 8%. VASP's force constants, with our own sum, agreed within 3% in two cells.", "at_300_k_w_per_m_k": 0.676, "its_standard_error_over_the_cells": 0.02, "by_cell_at_300_k_w_per_m_k": {"1": 0.623, "2": 0.69, "3": 0.701, "4": 0.625, "5": 0.726, "6": 0.69}, "thermal_diffusivity_at_300_k_mm2_per_s": 0.287, "by_temperature_w_per_m_k": {"100 K": 0.384, "150 K": 0.501, "200 K": 0.58, "250 K": 0.636, "300 K": 0.676, "400 K": 0.725, "500 K": 0.753, "600 K": 0.77}}, "minimum_thermal_conductivity": {"method": "Cahill and Pohl's formula, for comparison, with the speeds of sound from Voigt's averages of VASP's r²SCAN+rVV10 elastic constants. For those a learned potential proposed how the ions follow a strain.", "known_error": "For about 75 oxides and nitrides, the value at 300 K was a median 1.0 times the measured one, and 0.7 to 1.6 for eight in ten. Such cells' Young's moduli average about a fifth under the measured ones, so the speeds are probably a tenth low.", "longitudinal_and_transverse_speeds_km_per_s": [4.36, 2.31], "at_300_k_w_per_m_k": 0.82, "at_high_temperature_w_per_m_k": 0.89}, "thermodynamics": {"method": "Our harmonic sums over the same r²SCAN+rVV10 modes of our DFT code, at constant volume.", "known_error": "They weren't checked against measurements. They leave out anharmonicity, expansion, the glass transition and the configurational entropy.", "heat_capacity_j_per_g_k": {"100 K": 0.161, "150 K": 0.232, "200 K": 0.287, "250 K": 0.329, "300 K": 0.359, "400 K": 0.4, "500 K": 0.423, "600 K": 0.438}, "vibrational_entropy_at_300_k_j_per_k_and_mole_of_atoms": 21.0, "zero_point_energy_mev_per_atom": 68.2}, "vibrations": {"method": "Our sums over the same harmonic r²SCAN+rVV10 modes and Allen–Feldman diffusivities of our DFT code, with the cells pooled. A participation ratio is 1 where all atoms share a mode's energy equally.", "known_error": "They weren't checked against measurements. In four cells of various glasses, VASP's wavenumbers agreed within about 5 cm⁻¹ (root mean square). So small a cell describes the lowest band poorly, and overstates a localised mode's participation ratio.", "columns": ["per cent of the modes", "their mean diffusivity in mm²/s", "per cent of the conductivity at 300 K", "their mean participation ratio at Γ", "per cent of the infrared intensity at Γ, by the Born charges of every cell"], "by_wavenumber_per_cm": {"0 to 100": [11.3, 0.489, 25.3, 0.26, 1.2], "100 to 200": [19.9, 0.35, 30.7, 0.35, 6.2], "200 to 300": [16.8, 0.261, 18.0, 0.38, 11.8], "300 to 400": [12.2, 0.198, 8.9, 0.28, 14.0], "400 to 500": [11.2, 0.183, 6.5, 0.22, 16.2], "500 to 600": [9.3, 0.201, 5.0, 0.18, 18.2], "600 to 700": [8.3, 0.184, 3.4, 0.15, 11.6], "700 to 800": [5.9, 0.143, 1.5, 0.12, 10.2], "800 to 900": [3.0, 0.144, 0.6, 0.07, 7.8], "900 to 1000": [2.0, 0.029, 0.1, 0.04, 2.6], "1000 to 1100": [0.2, 0.013, 0.0, 0.03, 0.1]}}, "dielectric_response": {"method": "Perturbation theory in r²SCAN+rVV10 by our DFT code, on a shifted 2×2×2 mesh, with the ions' part from the harmonic modes at Γ. One soft mode can dominate that part in a cell, so these are medians over every cell.", "known_error": "These weren't themselves checked against measurements. In 356 oxide cells both constants were a median 2% above those of a method in VASP, whose static constant erred by about 25% against measured oxides. That one was 1.6 to 1.8 times too high for five of nine films with much La or Zr, and only 0.4 to 0.6 of the four highest measured constants, those of Nb₂O₅, SrTa₂O₆, LaLuO₃ and a bismuth borate.", "electronic_dielectric_constant": 4.16, "static_dielectric_constant": 14.8, "mean_born_charges_e": {"In": 3.45, "O": -2.04, "Sn": 4.17, "W": 5.31, "Zn": 2.26}}, "run_times": ["r²SCAN+rVV10 relaxation, perturbation theory with a field and Allen–Feldman sums in our DFT code, 6 runs (96 to 101 atoms): 550 to 687 s each on 16 vCPUs (AMD EPYC)."]}